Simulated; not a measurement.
{"formula": "TlZnInF6", "space_group": "Imma", "property": "electric field gradients and quadrupole couplings", "method": {"name": "r²SCAN", "program": "dft", "known_error": "In our tests on 74 crystals, 83 quadrupole couplings of various elements lay typically 10% from the measured ones, and within 25% four times in five, though small ones can be far off."}, "notes": ["The gradients are for atoms at rest. Vzz is the tensor's principal value of largest size. A coupling is the size of eQVzz/h, for the isotope's tabulated quadrupole moment Q (Stone, IAEA, INDC(NDS)-0833, 2021). A site's number counts its element's sites in the structure's order.", "Spin–orbit coupling is left out, which can move the gradients at and beside Tl and In. In our tests it moved some heavy elements' by next to nothing, and Bi's in Bi₂Se₃ by over half.", "We haven't compared a gradient at Tl with measurement, so the known error doesn't cover it.", "The remaining notes are on the crystal's structure and ground state.", "Without spin–orbit coupling, the gap in r²SCAN of a halide of Tl or Pb is typically about 10% too narrow.", "With spin–orbit coupling a gap in r²SCAN is usually too narrow, so it needn't be nearer the real one than the gap without."], "caution": "Some of these results are doubtful; see the notes after them.", "values": {"sites": {"Tl": {"Vzz_1e21_V_per_m2": -14.0, "asymmetry": 0.29}, "Zn": {"Vzz_1e21_V_per_m2": -3.58, "asymmetry": 0.18, "isotope": "67Zn", "quadrupole_coupling_size_MHz": 10.6, "highest_NQR_line_MHz": 3.15}, "In": {"Vzz_1e21_V_per_m2": -5.29, "asymmetry": 0.66, "Vzz_axis": "along a", "isotope": "115In", "quadrupole_coupling_size_MHz": 98.7, "highest_NQR_line_MHz": 15.9}, "F1": {"Vzz_1e21_V_per_m2": 7.61, "asymmetry": 0.86}, "F2": {"Vzz_1e21_V_per_m2": 9.81, "asymmetry": 0.32}, "F3": {"Vzz_1e21_V_per_m2": 8.56, "asymmetry": 0.4}}}, "structure": {"cell": {"a": 7.389, "b": 7.772, "c": 10.863}, "sites": [["Tl", "4e", 0, 0.25, 0.5398], ["Zn", "4c", 0.25, 0.25, 0.25], ["In", "4a", 0, 0, 0], ["F", "4e", 0, 0.25, 0.3068], ["F", "4e", 0, 0.25, 0.9259], ["F", "16j", 0.2095, 0.0678, 0.1166]], "relaxed_in": "r²SCAN", "starting_structure": "a calculated one from the Alexandria database"}, "ground_state": {"method": "r²SCAN", "program": "dft", "energy_above_hull_meV_per_atom": 24, "magnetic_order": "none"}, "notes_on_the_results": {"notes": ["By Löwdin's projections, In's p orbital along the axis of Vzz holds 0.34 electrons, and the two across it 0.32 each on average. These counts move charge from anions to cations, so they compare only between sites with like neighbours, and to about 0.03 electron. In our tests an imbalance of under 0.2 electron followed the gradient poorly.", "Where the asymmetry is near 1, Vzz's sign and axis say little."]}, "run_times": {"this_property": ["r²SCAN single point with electric field gradients (18 atoms, 5×5×5 k-mesh): 24 s on 4 vCPUs (Intel Xeon).", "r²SCAN single point (18 atoms, 5×5×5 k-mesh): 21 s on 4 vCPUs (Intel Xeon).", "Together these used 3.0 vCPU-minutes."]}}